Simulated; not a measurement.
{"series": "Guests put into the same voids of amorphous Ta₇₅Si₂₅, in which only the guest changes", "guest": "Re", "host": "amorphous Ta₇₅Si₂₅", "what": "One extra Re atom, put in turn into each cell's roomiest void and the roomiest that lies 4.5 Å or more from that, and the lowest way that was found out of the place in which it comes to rest. That can be the site of a host atom, which it has pushed away. These are single hops, often uphill or with neighbours moving too, and not a path across the film.", "method": "Plane-wave PAW DFT in our DFT code, in neutral cells at the host's own lattice, with a Gaussian smearing of 0.1 eV and no vibrational terms. r²SCAN relaxed the atoms to about 0.025 eV/Å, and ran climbing-image elastic bands to 0.06, at the one k-point (¼, ¼, ¼) and without the program's default test that a top has only one unstable direction. Its energies are single points with a search for lower electronic states, on a shifted 2×2×2 mesh, with a smooth cutoff centred on 510 eV, and are extrapolated to no smearing. PBEsol and RPBE have the same structures, scaled to the host's volume in that functional, with no relaxation or search of their own, so a very low barrier can come out negative. They start from r²SCAN's state, or for a foreign guest from V to Ni afresh, with a moment on it.", "search": "The learned potential PET-MAD-S 1.6 let the guest fall, up to six times, to any lower state that it found within 2 Å or behind a barrier under 0.3 eV. It then pulled it in up to 16 directions until it rested in a well 2 Å or more away, and relaxed up to six of those paths. r²SCAN ran up to four of the lowest. From r²SCAN's start, another learned potential then made bands to up to 32 points around the guest, and r²SCAN ran up to three of the lowest. Where r²SCAN met a lower start, both searches proposed again from there, for up to six rounds in all. r²SCAN's lowest band from the last start that moves the guest 1.8 Å or more is given, with any that ends in a well preferred.", "definitions": "The solution energy is the cell's with the guest, less the host's and that of an atom of the guest's element. Where the host relaxed to a lower state once the guest was taken out, that state is the reference (host_settled_by_eV). The barrier is the path's top over its start, and the top over the element is the sum of those two. Any settling of the glass along the path counts in its top and end. An element's reference is its crystal, relaxed in each functional: hexagonal close-packed Re. A rate is (kT/h) exp(−barrier/kT), with that prefactor assumed, for a guest that is already at the start. It ignores the hop back, and so is no rate of diffusion. Neighbours lie within 0.45 Å of the sum of the two covalent radii. Charges and volumes are Bader's, and are null where the program warned of unstable basins at or beside the guest, and for Be, whose charges proved erratic. Moments are Hirshfeld's, and in a host that is otherwise no magnet a small one on the cell alone may be an artefact. atoms_near lists those within 3.6 Å of the guest, by their x, y and z from it in Å. band is at the one k-point, and gives each image's distance of the guest from its start in Å, and its energy in eV. Of the other bands, an unfinished one was usually stopped as too high, so its top is no saddle, and one to no well ends under 0.05 eV below its top. band's_warnings are the program's own codes. estimated_change_at_a_relaxed_volume_eV comes from the pressures and the bulk modulus, and isn't included in any value.", "lab_check": "This missed its check. It rests on three loose measurements of Cu's activation energy, with a mark of 25% on average. The last probably includes the energy of solution, and our mean top over the element is 58% under it. We found no value that we could use for amorphous Ta–N, Ta–Si–N, Ti–Si–N, W–N or a carbide. In 32 scored cases in metallic glasses the same barrier was on average 53% off, and too low in all. So these single hops' barriers and rates shouldn't be taken for those of long-range diffusion. No solution energy was checked.", "known_errors": "Sites differ, so in nitrides and carbides a case's mean solution energy has a standard error of about 0.24 eV (34% of its typical size), and its mean barrier one of 0.23 eV (18%). In other hosts those are 0.16 eV (26%) and 0.18 eV (16%). A missed path leaves a barrier too high, and a missed site leaves a solution energy too high and usually its barrier too low. A settling of the glass that no run exposed counts as binding, and leaves a solution energy too low. The later rounds of the search lowered the first round's top by over 0.1 eV in 161 of 791 voids. In 5% of hops the motion across the top is chiefly the host's, so the barrier of the guest's own step may differ. In 15 cases, a search twice as hard from another seed moved 90 solution energies by a mean of 0.24 eV (31% of their mean size): 22 down and 14 up by over 0.1 eV, and at worst by 2.0. It moved 88 barriers by a mean of 0.29 eV (22% of their mean size): 22 down and 24 up by over 0.1 eV, and at worst by 2.5. It moved those 15 cases' mean barriers by a mean of 0.16 eV (12% of their mean size). Going from the one k-point to the mesh moved 1309 barriers of voids and vacancies by a mean of 0.05 eV (5% of their mean size), and a 3×3×3 mesh then moved 16 voids' barriers by a mean of 0.02 eV (1% of their mean size). VASP's r²SCAN, on the same structures, differed from 23 barriers by a mean of 0.005 eV (0.5% of their mean size). The test of a top's order left 13 voids' barriers unchanged, 12 of them in metallic glasses. Three more, in trial cells of nitrides, gave no comparison, as the repeat found a lower start. No larger cell was tried.", "the_host": {"cells": "3 periodic cells with no surface, chosen from four or five for a low energy and no strong Bragg peak, though so small a cell can be partly ordered or demixed. Learned potentials quenched them from the melt (NEP89, under 1 GPa, at about 4 and 60 K/ps). The learned PET-MAD-S 1.6 annealed each briefly and kept whichever of 770 or more local disturbances, swaps of unlike atoms among them, lowered it, and r²SCAN relaxed it to about zero stress. Such a glass can still settle further, and a deposited film can be more porous, less pure or crystalline.", "atoms_in_a_cell": {"Si": 25, "Ta": 75}, "in_r²SCAN_without_spin": {"density_g_cm3": 13.92, "one_cell's_rough_bulk_modulus_GPa": 210, "states_at_the_Fermi_level_per_eV_and_atom": 0.59, "mean_Bader_charges_e": {"Si": -1.31, "Ta": 0.44}}}, "over_the_voids": {"solution_energy_eV": {"count": 6, "mean": {"r²SCAN": 1.06, "PBEsol": 1.09, "RPBE": 1.02}, "r²SCAN's_range": [0.69, 1.45], "r²SCAN's_standard_error": 0.12, "methods'_agreement_beyond_0.05_eV": {"on_each_member's_sign": {"agree": 6, "disagree": 0}, "on_each_pair's_order": {"agree": 13, "disagree": 0, "too_close_to_tell": 2}}}, "barrier_eV": {"count": 6, "mean": {"PBEsol": 0.97, "RPBE": 0.95}, "r²SCAN's_range": [0.56, 1.36], "r²SCAN's_standard_error": 0.13, "methods'_agreement_beyond_0.05_eV": {"on_each_member's_sign": {"agree": 6, "disagree": 0}, "on_each_pair's_order": {"agree": 13, "disagree": 0, "too_close_to_tell": 2}}}, "top_over_the_element_eV": {"count": 6, "mean": {"r²SCAN": 2.1, "PBEsol": 2.06, "RPBE": 1.97}, "r²SCAN's_range": [1.99, 2.33], "r²SCAN's_standard_error": 0.05, "methods'_agreement_beyond_0.05_eV": {"on_each_member's_sign": {"agree": 6, "disagree": 0}, "on_each_pair's_order": {"agree": 9, "disagree": 0, "too_close_to_tell": 6}}}}, "voids": [{"cell": 1, "solution_energy_eV": {"r²SCAN": 1.23, "PBEsol": 1.27, "RPBE": 1.19}, "barrier_eV": {"r²SCAN": 1.1, "PBEsol": 0.91, "RPBE": 1.02}, "top_over_the_element_eV": {"r²SCAN": 2.33, "PBEsol": 2.18, "RPBE": 2.21}, "end_over_start_eV": {"r²SCAN": 0.67, "PBEsol": 0.64, "RPBE": 0.63}, "log10_of_the_hop's_rate_per_s": {"100 °C": {"r²SCAN": -2.0, "PBEsol": 0.5, "RPBE": -0.9, "spread": 2.5}, "400 °C": {"r²SCAN": 4.9, "PBEsol": 6.3, "RPBE": 5.5, "spread": 1.4}}, "in_r²SCAN": {"start's_distance_from_the_void_Å": 0.7, "at_the_start": {"neighbours": {"Si": {"count": 2, "shortest_Å": 2.34, "mean_Å": 2.58}, "Ta": {"count": 10, "shortest_Å": 2.48, "mean_Å": 2.94}}, "charge_e": -1.45, "volume_Å³": 20.3, "moment_μB": 0.0}, "host_atoms_displaced_over_1_Å_at_the_start": {}, "rise_in_the_cell's_pressure_on_insertion_GPa": 2.13, "estimated_change_at_a_relaxed_volume_eV": {"solution_energy": -0.12, "barrier": 0.01}, "at_the_top": {"neighbours": {"Si": {"count": 1, "shortest_Å": 2.74, "mean_Å": 2.74}, "Ta": {"count": 10, "shortest_Å": 2.5, "mean_Å": 2.86}}, "charge_e": -1.47, "volume_Å³": 21.0, "moment_μB": 0.0}, "moving_most_across_the_top": "Ta, 2.5 Å from the guest", "at_the_end": {"neighbours": {"Si": {"count": 2, "shortest_Å": 2.56, "mean_Å": 2.66}, "Ta": {"count": 10, "shortest_Å": 2.55, "mean_Å": 2.96}}, "charge_e": -1.11, "volume_Å³": 20.7, "moment_μB": 0.0}, "jump_Å": 3.29, "neighbours_left_behind": 7, "other_atoms_that_moved_over_1_Å": ["Ta 2.0"], "band": [[0.0, 0.0], [0.2, 0.15], [0.8, 0.3], [1.2, 0.37], [1.7, 0.54], [2.0, 0.85], [2.4, 0.87], [2.5, 0.91], [2.8, 1.08], [2.9, 0.9], [3.3, 0.57]], "other_bands'_tops_eV": ["1.38", "0.89 (to no well)", "1.38 (unfinished)", "1.56 (unfinished)", "2.02 (unfinished)"], "proposed_paths_that_gave_no_band": 1, "moved_with_spin": false, "rise_in_the_cell's_pressure_from_start_to_top_GPa": -0.13}}, {"cell": 1, "solution_energy_eV": {"r²SCAN": 0.69, "PBEsol": 0.77, "RPBE": 0.59}, "barrier_eV": {"r²SCAN": 1.36}, "top_over_the_element_eV": {"r²SCAN": 2.04, "PBEsol": 2.06, "RPBE": 1.88}, "end_over_start_eV": {"r²SCAN": 0.88, "PBEsol": 0.79, "RPBE": 0.89}, "log10_of_the_hop's_rate_per_s": {"100 °C": {"r²SCAN": -5.4, "PBEsol": -4.6, "RPBE": -4.5, "spread": 0.9}, "400 °C": {"r²SCAN": 3.0, "PBEsol": 3.5, "RPBE": 3.5, "spread": 0.5}}, "in_r²SCAN": {"start's_distance_from_the_void_Å": 1.1, "at_the_start": {"neighbours": {"Si": {"count": 3, "shortest_Å": 2.38, "mean_Å": 2.48}, "Ta": {"count": 9, "shortest_Å": 2.53, "mean_Å": 2.94}}, "charge_e": -1.3, "volume_Å³": 19.3, "moment_μB": 0.0}, "host_atoms_displaced_over_1_Å_at_the_start": {}, "rise_in_the_cell's_pressure_on_insertion_GPa": 2.16, "estimated_change_at_a_relaxed_volume_eV": {"solution_energy": -0.12, "barrier": -0.02}, "at_the_top": {"neighbours": {"Si": {"count": 4, "shortest_Å": 2.45, "mean_Å": 2.65}, "Ta": {"count": 7, "shortest_Å": 2.67, "mean_Å": 2.9}}, "charge_e": -0.95, "volume_Å³": 19.5, "moment_μB": 0.0, "atoms_near": "Si -2.14 -0.81 0.87; Si 1.48 -0.69 1.88; Ta -0.28 -1.44 -2.23; Ta 1.47 1.89 1.18; Si 2.11 1.13 -1.34; Ta -2.15 1.71 0.08; Ta 2.21 -1.59 -0.77; Ta -0.36 1.81 -2.18; Si -2.33 -0.10 -1.78; Ta -0.33 -2.73 1.57; Ta -1.08 -0.44 3.16; Si -1.18 2.22 2.50; Si 0.34 -3.45 -0.79"}, "moving_most_across_the_top": "Ta, 2.7 Å from the guest", "at_the_end": {"neighbours": {"Si": {"count": 4, "shortest_Å": 2.4, "mean_Å": 2.58}, "Ta": {"count": 8, "shortest_Å": 2.66, "mean_Å": 3.02}}, "charge_e": -0.98, "volume_Å³": 19.5, "moment_μB": 0.0}, "jump_Å": 2.13, "neighbours_left_behind": 4, "other_atoms_that_moved_over_1_Å": ["Ta 2.0"], "band": [[0.0, 0.0], [0.3, 0.35], [0.8, 0.9], [1.1, 0.84], [1.3, 0.92], [1.6, 0.81], [1.7, 0.66], [1.8, 1.22], [2.0, 1.4], [2.1, 1.17], [2.1, 0.93]], "other_bands'_tops_eV": ["1.40", "1.40", "2.00 (unfinished)", "2.00 (unfinished)"], "moved_with_spin": false, "rise_in_the_cell's_pressure_from_start_to_top_GPa": 0.17}}, {"cell": 2, "solution_energy_eV": {"r²SCAN": 0.74, "PBEsol": 0.78, "RPBE": 0.73}, "barrier_eV": {"r²SCAN": 1.28, "PBEsol": 1.22, "RPBE": 1.12}, "top_over_the_element_eV": {"r²SCAN": 2.02, "PBEsol": 2.0, "RPBE": 1.85}, "end_over_start_eV": {"r²SCAN": 0.18, "PBEsol": 0.27, "RPBE": 0.21}, "log10_of_the_hop's_rate_per_s": {"100 °C": {"r²SCAN": -4.4, "PBEsol": -3.6, "RPBE": -2.2, "spread": 2.2}, "400 °C": {"r²SCAN": 3.6, "PBEsol": 4.0, "RPBE": 4.8, "spread": 1.2}}, "host_settled_by_eV": {"r²SCAN": 0.09}, "in_r²SCAN": {"start's_distance_from_the_void_Å": 0.4, "at_the_start": {"neighbours": {"Si": {"count": 4, "shortest_Å": 2.41, "mean_Å": 2.52}, "Ta": {"count": 8, "shortest_Å": 2.56, "mean_Å": 2.97}}, "charge_e": -1.24, "volume_Å³": 18.8, "moment_μB": 0.0}, "host_atoms_displaced_over_1_Å_at_the_start": {}, "rise_in_the_cell's_pressure_on_insertion_GPa": 1.87, "estimated_change_at_a_relaxed_volume_eV": {"solution_energy": -0.09, "barrier": -0.02}, "at_the_top": {"neighbours": {"Si": {"count": 3, "shortest_Å": 2.37, "mean_Å": 2.49}, "Ta": {"count": 8, "shortest_Å": 2.49, "mean_Å": 2.95}}, "charge_e": -1.33, "volume_Å³": 20.1, "moment_μB": 0.0, "atoms_near": "Si 0.54 2.31 0.04; Si 0.94 -0.95 -2.05; Ta 1.93 -1.20 1.02; Si -2.59 -0.46 -0.31; Ta -1.40 -1.13 1.96; Ta -1.31 0.66 -2.26; Ta -1.87 1.78 0.87; Ta 1.38 1.69 -2.21; Ta 0.46 0.93 2.97; Ta -1.35 -2.79 -0.87; Si 0.32 -3.22 1.22; Ta 2.86 1.87 0.89"}, "moving_most_across_the_top": "Si, 2.4 Å from the guest", "at_the_end": {"neighbours": {"Si": {"count": 2, "shortest_Å": 2.49, "mean_Å": 2.56}, "Ta": {"count": 10, "shortest_Å": 2.58, "mean_Å": 2.99}}, "charge_e": -1.12, "volume_Å³": 20.4, "moment_μB": 0.0}, "jump_Å": 2.04, "neighbours_left_behind": 5, "other_atoms_that_moved_over_1_Å": ["Si 2.3"], "band": [[0.0, 0.0], [0.3, 0.42], [0.7, 1.03], [1.1, 1.34], [1.3, 1.19], [1.6, 0.77], [1.8, 0.42], [2.0, 0.25]], "other_bands'_tops_eV": ["1.34", "2.15 (unfinished)", "2.23 (unfinished)"], "moved_with_spin": false, "rise_in_the_cell's_pressure_from_start_to_top_GPa": 0.21}}, {"cell": 2, "solution_energy_eV": {"r²SCAN": 1.25, "PBEsol": 1.27, "RPBE": 1.22}, "barrier_eV": {"r²SCAN": 0.74, "PBEsol": 0.65, "RPBE": 0.63}, "top_over_the_element_eV": {"r²SCAN": 1.99, "PBEsol": 1.93, "RPBE": 1.85}, "end_over_start_eV": {"r²SCAN": 0.68, "PBEsol": 0.61, "RPBE": 0.59}, "log10_of_the_hop's_rate_per_s": {"100 °C": {"r²SCAN": 2.8, "PBEsol": 4.1, "RPBE": 4.4, "spread": 1.6}, "400 °C": {"r²SCAN": 7.6, "PBEsol": 8.3, "RPBE": 8.5, "spread": 0.9}}, "host_settled_by_eV": {"r²SCAN": 0.09}, "in_r²SCAN": {"start's_distance_from_the_void_Å": 1.3, "at_the_start": {"neighbours": {"Si": {"count": 3, "shortest_Å": 2.49, "mean_Å": 2.56}, "Ta": {"count": 9, "shortest_Å": 2.42, "mean_Å": 2.95}}, "charge_e": -1.19, "volume_Å³": 19.4, "moment_μB": 0.0, "atoms_near": "Ta 1.22 1.20 -1.71; Ta -1.50 -1.49 1.24; Si -1.78 1.54 0.82; Si 1.09 -0.29 2.32; Si 1.82 -1.43 -1.19; Ta -0.70 -2.21 -1.45; Ta 0.97 2.42 0.88; Ta 2.88 0.17 0.61; Ta -2.95 0.15 -1.13; Ta 1.19 -2.83 1.19; Ta -1.36 2.52 -1.67; Ta -0.79 1.27 3.20"}, "host_atoms_displaced_over_1_Å_at_the_start": {}, "rise_in_the_cell's_pressure_on_insertion_GPa": 1.91, "estimated_change_at_a_relaxed_volume_eV": {"solution_energy": -0.1, "barrier": -0.02}, "at_the_top": {"neighbours": {"Si": {"count": 2, "shortest_Å": 2.44, "mean_Å": 2.53}, "Ta": {"count": 8, "shortest_Å": 2.57, "mean_Å": 2.81}}, "charge_e": -1.31, "volume_Å³": 20.0, "moment_μB": 0.0, "atoms_near": "Si 1.67 -0.77 1.61; Ta -1.40 1.47 1.58; Ta 2.44 -0.01 -0.80; Ta -2.10 -1.32 -0.73; Si -1.91 1.39 -1.13; Ta 0.61 2.53 -0.68; Ta -0.65 -1.89 2.06; Ta -0.04 0.67 -2.92; Ta 0.72 -2.95 -0.31; Ta 1.60 1.95 1.84; Si 1.32 -1.54 -2.62; Si -2.94 -0.73 1.89"}, "moving_most_across_the_top": "the guest", "at_the_end": {"neighbours": {"Si": {"count": 2, "shortest_Å": 2.4, "mean_Å": 2.55}, "Ta": {"count": 9, "shortest_Å": 2.52, "mean_Å": 2.89}}, "charge_e": -1.35, "volume_Å³": 20.1, "moment_μB": 0.0}, "jump_Å": 1.95, "neighbours_left_behind": 4, "other_atoms_that_moved_over_1_Å": ["Si 1.7"], "band": [[0.0, 0.0], [0.2, 0.09], [0.5, 0.25], [0.7, 0.2], [1.0, 0.22], [1.0, 0.43], [1.2, 0.6], [1.4, 0.51], [1.7, 0.76], [1.9, 0.7]], "other_bands'_tops_eV": ["1.16 (unfinished)", "1.36 (unfinished)", "1.36 (unfinished)", "1.52 (unfinished)", "1.52 (unfinished)"], "moved_with_spin": false, "rise_in_the_cell's_pressure_from_start_to_top_GPa": 0.18}}, {"cell": 3, "doubts": ["Some of these results are doubtful; see the notes after them."], "solution_energy_eV": {"r²SCAN": 1.45, "PBEsol": 1.42, "RPBE": 1.45}, "barrier_eV": {"r²SCAN": 0.56, "PBEsol": 0.61, "RPBE": 0.52}, "top_over_the_element_eV": {"r²SCAN": 2.01, "PBEsol": 2.03, "RPBE": 1.97}, "end_over_start_eV": {"r²SCAN": -0.42, "PBEsol": -0.42, "RPBE": -0.44}, "log10_of_the_hop's_rate_per_s": {"100 °C": {"r²SCAN": 5.3, "PBEsol": 4.6, "RPBE": 5.8, "spread": 1.2}, "400 °C": {"r²SCAN": 9.0, "PBEsol": 8.6, "RPBE": 9.2, "spread": 0.6}}, "in_r²SCAN": {"start's_distance_from_the_void_Å": 1.0, "at_the_start": {"neighbours": {"Si": {"count": 1, "shortest_Å": 2.87, "mean_Å": 2.87}, "Ta": {"count": 11, "shortest_Å": 2.48, "mean_Å": 2.92}}, "charge_e": -1.48, "volume_Å³": 21.1, "moment_μB": 0.0}, "host_atoms_displaced_over_1_Å_at_the_start": {"Ta": 2}, "rise_in_the_cell's_pressure_on_insertion_GPa": 1.85, "estimated_change_at_a_relaxed_volume_eV": {"solution_energy": -0.09, "barrier": -0.04}, "at_the_top": {"neighbours": {"Si": {"count": 1, "shortest_Å": 2.79, "mean_Å": 2.79}, "Ta": {"count": 9, "shortest_Å": 2.49, "mean_Å": 2.8}}, "charge_e": -1.53, "volume_Å³": 21.4, "moment_μB": 0.0, "atoms_near": "Ta -0.38 1.52 -1.94; Ta -1.37 -2.07 0.28; Ta -1.08 1.57 1.74; Ta 1.65 1.95 0.49; Ta 1.16 -0.67 2.33; Si -1.95 -0.63 -1.90; Ta 1.77 -2.17 0.12; Ta 0.36 -1.30 -2.57; Ta -3.11 0.93 -0.21; Ta 2.70 0.19 -1.99; Si 3.41 0.03 0.62"}, "moving_most_across_the_top": "Ta, 2.6 Å from the guest", "at_the_end": {"neighbours": {"Si": {"count": 2, "shortest_Å": 2.37, "mean_Å": 2.47}, "Ta": {"count": 9, "shortest_Å": 2.46, "mean_Å": 2.88}}, "charge_e": -1.42, "volume_Å³": 20.3, "moment_μB": 0.0}, "jump_Å": 3.78, "neighbours_left_behind": 8, "other_atoms_that_moved_over_1_Å": ["Ta 1.6", "Ta 1.4", "Si 1.1"], "band": [[0.0, 0.0], [0.4, 0.29], [0.6, 0.31], [0.0, 0.02], [0.7, 0.39], [1.2, 0.66], [1.2, 0.42], [1.8, 0.2], [2.6, -0.85], [3.1, -0.07], [3.8, -0.39]], "band's_warnings": ["neb_end_point"], "other_bands'_tops_eV": ["0.66", "0.66", "0.70", "1.28 (unfinished)", "1.29 (unfinished)", "1.49 (unfinished)"], "moved_with_spin": false, "rise_in_the_cell's_pressure_from_start_to_top_GPa": 0.4}, "notes_on_the_results": {"doubts": ["Between its ends the band dips 0.5 eV below both, so the barrier isn't that of leaving the lowest state on the way."]}}, {"cell": 3, "barrier_eV": {"PBEsol": 1.13, "RPBE": 1.1}, "end_over_start_eV": {"PBEsol": -0.67, "RPBE": -0.71}, "log10_of_the_hop's_rate_per_s": {"100 °C": {"r²SCAN": -2.7, "PBEsol": -2.4, "RPBE": -2.0, "spread": 0.7}, "400 °C": {"r²SCAN": 4.5, "PBEsol": 4.7, "RPBE": 4.9, "spread": 0.4}}, "in_r²SCAN": {"start's_distance_from_the_void_Å": 0.9, "at_the_start": {"neighbours": {"Si": {"count": 2, "shortest_Å": 2.4, "mean_Å": 2.44}, "Ta": {"count": 8, "shortest_Å": 2.56, "mean_Å": 2.74}}, "charge_e": -1.56, "volume_Å³": 19.8, "moment_μB": 0.0}, "host_atoms_displaced_over_1_Å_at_the_start": {"Si": 1, "Ta": 2}, "rise_in_the_cell's_pressure_on_insertion_GPa": 2.15, "estimated_change_at_a_relaxed_volume_eV": {"solution_energy": -0.12, "barrier": -0.01}, "at_the_top": {"neighbours": {"Si": {"count": 2, "shortest_Å": 2.83, "mean_Å": 2.95}, "Ta": {"count": 9, "shortest_Å": 2.5, "mean_Å": 2.83}}, "volume_Å³": 20.7, "moment_μB": 0.0}, "moving_most_across_the_top": "Si, 2.8 Å from the guest", "at_the_end": {"neighbours": {"Si": {"count": 1, "shortest_Å": 2.52, "mean_Å": 2.52}, "Ta": {"count": 9, "shortest_Å": 2.56, "mean_Å": 2.74}}, "charge_e": -1.53, "volume_Å³": 20.5, "moment_μB": 0.0}, "jump_Å": 2.08, "neighbours_left_behind": 4, "other_atoms_that_moved_over_1_Å": ["Si 2.4", "Ta 1.5", "Ta 1.3", "Si 1.3"], "band": [[0.0, 0.0], [0.1, 0.13], [0.4, 0.42], [0.6, 0.61], [0.9], [1.8, 0.11], [2.1, -0.66]], "other_bands'_tops_eV": ["1.29", "1.55", "2.40", "2.54", "3.00 (unfinished)"], "moved_with_spin": false, "rise_in_the_cell's_pressure_from_start_to_top_GPa": 0.07}}], "run_times": ["a search for paths on the learned potential PET-MAD-S 1.6 (101 atoms): 6,113 s on 16 vCPUs (AMD EPYC).", "r²SCAN relaxations and elastic bands in our DFT code, for a guest in a void, 17 runs (101 atoms): 49 to 213 s each on one H100.", "searches for saddles and their ends with a learned potential, and not DFT, 8 runs (101 atoms): 43 to 135 s each on one shared H100.", "a search for paths on the learned potential PET-MAD-S 1.6, 3 runs (101 atoms): 2,106 to 2,462 s each on 4 vCPUs (AMD EPYC).", "searches for lower electronic states, and single points in r²SCAN, PBEsol and RPBE, in our DFT code, 9 runs (100 to 101 atoms): 52 to 144 s each on one H100.", "r²SCAN relaxation of an element's crystal in our DFT code (2 atoms): 13 s on 8 vCPUs (AMD EPYC).", "PBEsol relaxation of an element's crystal in our DFT code (2 atoms): 9 s on 8 vCPUs (AMD EPYC).", "RPBE relaxation of an element's crystal in our DFT code (2 atoms): 10 s on 8 vCPUs (AMD EPYC).", "searches for lower electronic states, and single points in r²SCAN, PBEsol and RPBE, in our DFT code, 2 runs (100 atoms): 44 to 47 s each on one H200."]}